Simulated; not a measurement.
{"formula": "Sc2ZrPd3", "space_group": "Cmmm", "property": "relaxed structure and formation energy", "method": {"name": "r²SCAN", "program": "dft", "known_error": "On alloys and other crystals with few anions or none in our tests, it missed measured formation enthalpies by 0.05 eV per atom and volumes by 1.5% on average. Its competing phases and elements may have used any of our builds. Put on one zero, their energies agreed within 0.13 meV per atom in nine of ten, but about one magnetic run in fifty ended in another state."}, "notes": ["A learned potential took the relaxation's first steps, and DFT finished it. No distortion of lower symmetry was looked for, except any that an order of spins or orbitals brings, so the crystal may be unstable against one.", "The hull is built from a list of measured and predicted phases of these elements, in the same method. Most of those were relaxed by a learned potential and then loosely by DFT, which in a few left the potential's cell as it was.", "In our tests the cohesive energies of 22 transition metals missed by 0.4 eV per atom on average, and a compound carries its elements' errors in proportion.", "The states at the Fermi level are averaged over about 0.1 eV.", "A label such as Pd1 counts that element's sites, in the structure's order.", "The formation energy is relative to hcp Sc (ferromagnetic in r²SCAN, unlike the real metal; the moments lower that metal by about 40 meV per Sc atom), ω-Zr (lower in r²SCAN than its usual form) and fcc Pd (ferromagnetic in r²SCAN, unlike the real metal; the moments lower that metal by about 10 meV per Pd atom).", "Our list of phases has no other structure of this formula, so none was compared."], "values": {"formation_energy_eV_per_atom": -0.793, "energy_above_hull_meV_per_atom": 39, "cohesive_energy_eV_per_atom": 5.13, "band_gap_eV": 0.0, "states_at_fermi_level_per_eV_per_atom": 0.81, "unenhanced_sommerfeld_coefficient_mJ_per_K2_per_mol_of_atoms": 1.9, "density_g_per_cm3": 7.63, "volume_Å3_per_atom": 18.16, "magnetic_order": "none", "dimensions_of_bonding": 3, "is_polar": false, "nearest_neighbours_Å": {"Sc–Pd": 2.86, "Zr–Pd": 2.86}, "neighbours": {"Sc": "8 Pd (6 at 2.86 and 2 at 2.89 Å), 4 Sc (2 at 3.27 and 2 at 3.30 Å) and 2 Zr at 3.35 Å", "Zr": "8 Pd (4 at 2.86 and 4 at 2.87 Å), 2 Zr at 3.27 Å and 4 Sc at 3.35 Å", "Pd1": "4 Zr at 2.86 Å, 4 Sc at 2.89 Å and 6 Pd (2 at 3.27 and 4 at 3.33 Å)", "Pd2": "6 Sc at 2.86 Å, 2 Zr at 2.87 Å and 6 Pd (2 at 3.27, 2 at 3.33 and 2 at 3.34 Å)"}, "lowest_mixture_of_other_formulas": [{"formula": "ScPd", "space_group": "Pm-3m", "share_of_atoms": 0.667, "formation_energy_eV_per_atom": -0.908, "structure_is_from": "the Materials Project"}, {"formula": "ZrPd", "space_group": "Cmcm", "share_of_atoms": 0.333, "formation_energy_eV_per_atom": -0.68, "structure_is_from": "the Materials Project"}], "energy_above_that_mixture_meV_per_atom": 39}, "structure": {"cell": {"a": 4.702, "b": 14.167, "c": 3.27}, "sites": [["Sc", "4i", 0, 0.3318, 0], ["Zr", "2a", 0, 0, 0], ["Pd", "2c", 0.5, 0, 0.5], ["Pd", "4j", 0, 0.1662, 0.5]], "relaxed_in": "r²SCAN", "before_relaxation": {"source": "a calculated one from the Alexandria database", "space_group": "Cmmm", "cell": {"a": 4.799, "b": 14.383, "c": 3.199}, "sites": [["Sc", "4i", 0, 0.3329, 0], ["Zr", "2a", 0, 0, 0], ["Pd", "2c", 0.5, 0, 0.5], ["Pd", "4j", 0, 0.1691, 0.5]]}}, "notes_on_the_results": {"notes": ["No lower state came from starting with parallel or opposed spins."]}, "run_times": {"relaxation_and_ground_state": ["The learned potential PET-MAD, first guess at the structure, which DFT may not use (6 atoms): 16 s on 4 vCPUs (AMD EPYC).", "r²SCAN single point, 9 runs: from 8 s (6 atoms, 288 k-points, light settings) to 31 s (12 atoms, 144 k-points, spin-polarised, light settings) on 4 vCPUs (AMD EPYC), summing to 2.2 min.", "r²SCAN single point, 2 runs (12 atoms, 144 k-points, spin-polarised, light settings): 12 to 14 s each on 16 vCPUs (AMD EPYC).", "r²SCAN relaxation (6 atoms, 336 k-points, 5 steps): 16 s on 4 vCPUs (AMD EPYC).", "r²SCAN single point with band energies (6 atoms, 384 k-points, bands at 318 k-points): 9 s on 16 vCPUs (AMD EPYC).", "Together these used 20 vCPU-minutes."]}}